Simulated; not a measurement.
{"formula": "CeZn3", "space_group": "Cmcm", "property": "Bader charges", "method": {"name": "r²SCAN, with Bader's analysis of the density", "program": "our DFT code", "known_error": "In our tests on over 100 crystals, our DFT code's and VASP's mean charges of an element differed by 0.01 e in the median, and by about 0.3 e at most, in perchlorates, where our DFT code's match a calculation with all the electrons."}, "notes": ["Sites are numbered by element in the order of the structure's list, and are given only where an element's atoms differ by 0.05 e or more.", "A Bader charge is not an oxidation state: in a salt it's usually smaller, and in an alloy it also counts how the atoms share the space.", "Our own script averages the atoms' charges, and gives any maximum of the density on a bond between two like atoms of a non-metal or metalloid to those atoms.", "Electrons between the atoms, as in an electride, count as an atom's unless the density has a maximum there.", "The remaining notes are on the crystal's structure and ground state.", "r²SCAN leaves the 4f electron of trivalent Ce at the Fermi level, which can make an insulator a metal. A partly filled 4f shell has several states in r²SCAN, and a calculation can end in one that is up to 0.1 eV per atom above the lowest.", "r²SCAN can give a metal moments that are too large, or that the real one lacks, and can choose the wrong order."], "values": {"mean_charges_e": {"Ce": 1.32, "Zn": -0.44}, "charges_of_unlike_sites_e": {"Zn1": -0.51, "Zn2": -0.41}, "mean_basin_volumes_Å3": {"Ce": 21.8, "Zn": 18.4}}, "structure": {"cell": {"a": 4.571, "b": 10.298, "c": 6.541}, "sites": [["Ce", "4c", 0, 0.0986, 0.25], ["Zn", "4c", 0, 0.7969, 0.25], ["Zn", "8f", 0, 0.3802, 0.0598]], "relaxed_in": "r²SCAN", "starting_structure": "a calculated one from the Materials Project"}, "ground_state": {"method": "r²SCAN", "program": "our DFT code", "energy_above_hull_meV_per_atom": 7, "magnetic_order": "antiferromagnetic"}, "run_times": {"this_property": ["Our DFT code, r²SCAN single point with Bader charges, with its SCF unconverged (16 atoms, 360 k-points, spin-polarised): 6.4 min on 16 vCPUs (AMD EPYC).", "Our DFT code, r²SCAN single point with Bader charges (16 atoms, 360 k-points, spin-polarised): 10 min on 32 vCPUs (AMD EPYC).", "Together these used 7.2 vCPU-hours."]}}